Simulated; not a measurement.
{"formula": "Ag2InAlO4", "space_group": "P-3m1", "property": "Seebeck coefficient against doping and temperature", "of": {"carriers": "electrons"}, "method": {"name": "Boltzmann equation at a constant relaxation time, on r²SCAN's bands with spin–orbit coupling", "program": "The DFT code and BoltzTraP2 26.3.1", "known_error": "In our only tests with gaps over 1 eV in r²SCAN, on three oxides and TiCoSb, whose gaps reach 2.2 eV, it fell short of all 14 measured coefficients, typically by a third. Our checks add no k-points between the lines that a note describes, so a value can occasionally be off by several times what they show, above all where many bands cross near an edge, as in a supercell."}, "notes": ["Each mass is that of one parabolic band with as many electrons and the same conductivity or Seebeck coefficient. Those are of the electrons alone, and count the undoped crystal's own among them.", "The values without an axis are for grains of all orientations side by side.", "While one sign of carrier conducts, the coefficient depends on how the relaxation time changes with energy, and not on its length. The second set of values has scattering in proportion to the density of states, which in doped crystals missed measurements by more, nearly always falling short, and sometimes had the wrong sign.", "The highest power factor is sought among the dopings of 10¹⁷ to 10²¹ per cm³ that give the coefficient the carriers' own sign, and leave the Fermi level within 0.5 eV of the gap.", "Doping only moves the Fermi level in the static crystal's bands, which is crude at 10²¹ per cm³. Phonon drag and polarons are left out, and whether the crystal can be so doped or so heated isn't calculated.", "The remaining notes are on the crystal's structure and ground state.", "r²SCAN puts Cu's and Ag's filled d levels too high, so such a compound's gap is typically 0.8 to 1.5 eV too narrow, and can close."], "caution": "Some of these results are doubtful; see the notes after them.", "structure": {"cell": {"a": 3.071, "c": 12.557}, "sites": [["Ag", "2d", "1/3", "2/3", 0.2604], ["In", "1a", 0, 0, 0], ["Al", "1b", 0, 0, 0.5], ["O", "2d", "1/3", "2/3", 0.094], ["O", "2d", "1/3", "2/3", 0.4279]], "relaxed_in": "r²SCAN", "starting_structure": "a calculated one from the Open Quantum Materials Database"}, "values": {"net_doping_per_cm3": [1e+18, 1e+19, 1e+20, 1e+21], "seebeck_coefficient_microvolt_per_K": {"300 K": [-376, -188, -56, null], "600 K": [-466, -272, -105, null], "900 K": [-499, -323, -143, null]}, "seebeck_coefficient_with_scattering_by_density_of_states_microvolt_per_K": {"300 K": [-329, -146, -32, null], "600 K": [-416, -223, -65, null], "900 K": [-462, -270, -95, null]}, "seebeck_coefficient_by_axis_microvolt_per_K": {"a": {"300 K": [-376, -188, -57, null], "600 K": [-467, -273, -108, null], "900 K": [-496, -326, -149, null]}, "c": {"300 K": [-375, -188, -56, null], "600 K": [-465, -270, -102, null], "900 K": [-504, -318, -136, null]}}, "conductivity_over_relaxation_time_1e18_per_ohm_m_s": {"300 K": [0.07, 0.69, 6.3, null], "600 K": [0.067, 0.66, 6.1, null], "900 K": [0.066, 0.62, 5.8, null]}, "conductivity_over_relaxation_time_by_axis_1e18_per_ohm_m_s": {"a": {"300 K": [0.059, 0.58, 5.3, null], "600 K": [0.056, 0.56, 5.2, null], "900 K": [0.057, 0.53, 5.0, null]}, "c": {"300 K": [0.092, 0.91, 8.3, null], "600 K": [0.087, 0.87, 7.9, null], "900 K": [0.085, 0.81, 7.4, null]}}, "undoped_seebeck_coefficient_microvolt_per_K": {"600 K": -563, "900 K": -350}, "undoped_seebeck_coefficient_with_scattering_by_density_of_states_microvolt_per_K": {"600 K": -898, "900 K": -588}, "undoped_seebeck_coefficient_by_axis_microvolt_per_K": {"a": {"600 K": -420, "900 K": -248}, "c": {"600 K": -786, "900 K": -512}}, "undoped_conductivity_over_relaxation_time_1e18_per_ohm_m_s": {"600 K": 0.00027, "900 K": 0.017}, "undoped_conductivity_over_relaxation_time_by_axis_1e18_per_ohm_m_s": {"a": {"600 K": 0.00025, "900 K": 0.016}, "c": {"600 K": 0.00032, "900 K": 0.019}}, "undoped_carriers_of_each_sign_per_cm3": {"600 K": 3400000000000000.0, "900 K": 2.2e+17}, "fermi_level_above_the_conduction_band_bottom_eV": {"300 K": [-0.05, 0.02, 0.18, null], "600 K": [-0.15, -0.02, 0.17, null], "900 K": [-0.27, -0.09, 0.15, null]}, "conductivity_mass_in_electron_masses": {"300 K": [0.4, 0.41, 0.45, null], "600 K": [0.42, 0.43, 0.46, null], "900 K": [0.45, 0.45, 0.48, null]}, "seebeck_mass_in_electron_masses": {"300 K": [0.4, 0.4, 0.41, null], "600 K": [0.4, 0.41, 0.41, null], "900 K": [0.41, 0.41, 0.41, null]}, "highest_power_factor_over_relaxation_time_1e10_W_per_m_K2_s": {"300 K": 2.6, "600 K": 7.1, "900 K": 12}, "doping_at_that_power_factor_per_cm3": {"300 K": 2e+19, "600 K": 6e+19, "900 K": 9e+19}, "seebeck_coefficient_at_that_power_factor_microvolt_per_K": {"300 K": -131, "600 K": -141, "900 K": -148}, "gap_of_these_bands_eV": 1.14}, "ground_state": {"method": "r²SCAN", "program": "dft", "energy_above_hull_meV_per_atom": 96, "magnetic_order": "none"}, "notes_on_the_results": {"notes": ["The undoped crystal's own electrons and holes change the coefficient by 10 μV/K or more up to 10¹⁸ per cm³ at 900 K, and the second set's often at heavier doping and lower temperature too. Those values hang on the gap, and on giving electrons and holes the same relaxation time. r²SCAN usually makes a gap too narrow. HSE06 gives these bands a gap of 2.03 eV.", "The bands have a gap of 1.14 eV, against a gap of 1.15 eV without spin–orbit coupling.", "The sums count the calculated bands' states within 1.2 eV of the band edges, with BoltzTraP2's limit on the Fermi function's argument (fd._FD_XMAX) set to 60. For the second set, our script finds the mean squared velocity at each energy in bins of 0.005 meV, on up to eight randomly shifted k-meshes.", "BoltzTraP2 interpolated the bands from 648 k-points that symmetry leaves distinct, and misses further points near the edges by about 1 meV. The crystal's lattice planes lie up to 12.6 Å apart, so each k-point near a band edge was put on a line of 12 across the zone, at right angles to those planes. As a check, the sums were repeated with lines of half as many, and with a Fourier series that is smoother from one line to the next, each time with other random shifts. That changes the given tables of Seebeck coefficients and conductivities by 1% or less, with a coefficient's size taken as at least 86 μV/K and at most 500.", "The undoped values hang on the gap, and the coefficient above all on the assumption that electrons and holes have the same relaxation time. At 600 K they hold only for a perfect crystal, since a real one's defects can outnumber so few carriers. At 300 K so few carriers cross the gap that they aren't given.", "A null Seebeck coefficient at one doping is where the Fermi level would lie over 0.5 eV beyond the gap, which wasn't calculated."]}, "run_times": {"this_property": ["r²SCAN+SOC single point with band energies, 3 runs (8 atoms, 144 k-points): from 6 s (bands at 50 k-points) to 11 s (bands at 170 k-points) on 16 vCPUs (AMD EPYC), summing to 27 s.", "r²SCAN+SOC single point with band energies, 2 runs (8 atoms, 144 k-points): 98 s (bands at 169 k-points) and 1.7 min (bands at 170 k-points) on 4 vCPUs (Intel Xeon).", "BoltzTraP2, band interpolation and Boltzmann transport, 3 runs (8 atoms, 4 bands): from 13 s to 16 s (both of those: 648 irreducible k-points) on 4 vCPUs (AMD EPYC), summing to 43 s.", "Together these used 23 vCPU-minutes."]}}